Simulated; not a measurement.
{"property": "core-level binding energies and their shifts (XPS)", "surface": "hydroxylated α-Al₂O₃(0001), with 15.3 bridging OH per nm²", "species": "SiH2Cl2 (dichlorosilane), adsorbed whole. Its Si is bonded to 1 O of the surface. It accepts 4 hydrogen bonds. Within the slab 1 Al–O bond opened.", "structure_from": "r²SCAN+rVV10 in our DFT code relaxed it, after a search with a learned potential. It's the lowest structure found in which the adsorbate stays whole, and its reactions, which may lead lower, weren't searched for. In that functional it lies at -0.57 eV from the clean slab and the free adsorbate.", "series": ["Core levels after adsorption of the chlorosilanes on hydroxylated α-Al₂O₃(0001), with 15.3 bridging OH per nm², changing the number of Cl", "Core levels after adsorption of the disubstituted silanes, SiH2X2, on hydroxylated α-Al₂O₃(0001), with 15.3 bridging OH per nm², changing the group X", "Core levels after adsorption of SiH2Cl2 on hydroxylated crystalline oxides, changing the oxide", "Core levels after adsorption of SiH2Cl2 on hydroxylated Al₂O₃, changing its form and face", "Core levels after adsorption of SiH2Cl2 on the metals, nitrides and oxides that meet in selective deposition, changing the surface", "Core levels after adsorption of SiH2Cl2 on α-Al₂O₃(0001), changing how the surface is ended"], "slab": "The slab was cut from the bulk crystal, with 4 Al–O₃–Al layers, of which the lowest is held. Each outer Al was replaced by three H. Its back is bare and relaxed. Here its cell has 49 Al, 84 O, 23 H, Si and 2 Cl in all, on 1.37 nm², which makes 0.73 of the added species per nm².", "definition": "A binding energy is the energy that takes one electron out of that atom's core shell, with the other electrons relaxed and the nuclei held, as in the main line of an X-ray photoelectron spectrum (XPS). It counts from the clean face's vacuum level, with the substrate's own lines held where they are on the clean face, as spectra are aligned in practice. A measured spectrum counts from the sample's Fermi level, and so lies several eV lower, so it's the distances between the lines here, the substrate's included, that compare with one. A shift is this line less the other, so that a positive one is a higher binding energy. Its initial-state part is the change in the depth of the shell's Kohn–Sham level without a hole, and its final-state part is the rest, which is negative where the hole is better screened. Satellites, multiplets and vibrations are left out.", "method": "Plane-wave PAW DFT in VASP 6.6.1, in r²SCAN, HSE06 and PBEsol, all on that one structure, with a cutoff of 450 eV, real-space projectors, Gaussian smearing of 0.05 eV, the Γ point, and the Coulomb kernel cut off across the vacuum. The PAW files are Al_GW, O, H, Si_GW and Cl_GW. Each energy is the difference of two self-consistent total energies, with and without the hole (ΔSCF). The hole is spherical and has no spin, and the rest of the core is frozen. The runs have no spin. The electron leaves the slab. Our own classical correction turns the thin slab, with a hole in every cell, into a thick solid with one hole. It treats the hole as a charge in a layered dielectric (after Komsa and Pasquarello, Phys. Rev. Lett. 110, 095505, 2013), whose permittivity is the slab's own answer to a field in r²SCAN. With a hole the bands' fillings are held, with few or no empty bands, so VASP's warnings of too few bands and of their order are expected. The energy is minimised until a step gains under 3 meV, or for at most 16 steps (twice, if those still gain over 30), in PBEsol from the ground state's orbitals, and then in each other functional from the last one's. That aims at the state which grows out of the ground state, though where the hole pulls an empty level down, electrons can drift into it. Charges are Bader's, from critic2, and count the hole's own. They're only a rough guide to a shift, since a hole makes its atom's basin swell, and the border between two atoms of one element moves easily. So a species' gain of Bader electrons overstates what the hole draws from the slab, most of all where its atom is bonded to the surface. A bond here is a distance within about 0.4 Å of the sum of two covalent radii.", "scale": "The calculation gives only differences, so each functional is made to match one measured line of each element, which no shift depends on: Si 2p3/2 at 107.1 eV in SiH4 gas (our estimate from the 107.3 eV that Ozaki et al., 2016 give for Si 2p, which we take for the doublet's centre); Cl 2p3/2 at 207.39 eV in HCl gas (as given by Beach, 1985); O 1s at 539.9 eV in H2O gas (as given by Ozaki et al., 2016); Al 2p3/2 at 72.7 eV from the Fermi level in aluminium (as given by Preobrajenski et al., 2021), with HSE06 made to match r²SCAN on AlCl3 gas instead. ", "known_errors": "Our lab check was on OH, water and small molecules on oxides, half of them on TiO₂. r²SCAN missed 14 measured shifts between two lines of one element in one sample by 0.30 eV on average, or 11% of their mean size (HSE06 by 0.31 eV and PBEsol by 0.29 eV), and by 1.1 at most, and had the right sign in 14 of the 14 of 0.2 eV or more. It missed 4 distances between lines of unlike elements by 0.34 eV on average, or 0.16% (HSE06 by 0.26 eV and PBEsol by 0.53 eV), and by 0.5 at most. That met our own marks. It had no case like this one, with such a species on this sort of substrate, so these values' errors may be larger. The scale of Al is set in a metallic crystal, and carries over to other materials less well. On such scales r²SCAN's binding energies of gases were off from measurements by -0.1 to +0.1 eV for Sn, -1.2 to -0.3 eV for Ti, -1.1 to -0.3 eV for Cr, +0.3 to +0.4 eV for Fe and +0.2 to +0.9 eV for Co (at most 0.3%), and no other element was tested. A distance between such a line and another element's has that error too, and shifts between like compounds should be surer. On the molecules by which we chose the PAW files, r²SCAN's shifts differed on average from those of all-electron PySCF, whose whole core relaxes, by 0.18 eV for Si (7%; 6 molecules; 0.11 eV in the final-state part alone), 0.09 eV for Cl (3%; 7 molecules; 0.03 eV in the final-state part alone), 0.03 eV for O (2%; 8 molecules; 0.05 eV in the final-state part alone) and 0.15 eV for Al (6%; 6 molecules; 0.09 eV in the final-state part alone). In tests on a few insulators and semiconductors, a line moved by 0.03 eV on average and 0.16 at most with the holes twice as far apart, at the same coverage (21 holes, in PBEsol); by 0.03 eV on average and 0.10 at most with a thicker slab (9 holes, in PBEsol); by 0.01 eV on average and 0.08 at most with a finer k-mesh (15 holes, in PBEsol); by 0.03 eV on average and 0.13 at most with a cutoff of 600 eV and exact projectors (9 holes, in r²SCAN). Between our thin slabs of one compound, the distance of the substrate's own lines from each other varies by up to about 0.4 eV (0.7 in SrTiO₃). No shift of a surface species from a free molecule was checked against measurements, and such a one also has the error of the face's vacuum level. The lines are for this coverage, and include the field of the species in the other cells. In three PBEsol tests outside metals, a quarter of the coverage moved a line by 0.14 to 0.37 eV, or 14 to 27% of the species' change to the vacuum level. A line also depends on its structure: bonds 0.02 Å shorter moved one molecule's Hf 4f by 0.22 eV.", "substrate": {"about": "Its own lines are of a hole on one atom near the clean slab's middle, which is only 4 Å under its outermost atoms, moved by their initial-state shifts to the mean of that element's atoms there.", "binding_energy_eV": {"Al 2p3/2": {"r²SCAN": 77.52, "HSE06": 77.42, "PBEsol": 77.28}, "O 1s": {"r²SCAN": 534.24, "HSE06": 534.16, "PBEsol": 534.34}}, "standard_deviation_of_those_atoms'_levels_in_r²SCAN_eV": {"Al": 0.13, "O": 0.04}, "electronic_permittivity_in_the_slab's_middle_in_r²SCAN": 3.1, "change_of_the_vacuum_level_from_the_clean_face's_in_r²SCAN_eV": 1.24}, "lines": [{"line": "Si 2p3/2", "atom": "Si1", "which_is": "Si in SiH2Cl2, bonded to 2 H and 2 Cl, and to O of the surface", "atoms_like_it_with_itself": 1, "bond_lengths_ang": {"H": [1.47, 1.47], "Cl": [2.25, 2.3], "surface O": [1.74]}, "height_over_the_clean_face's_outermost_heavy_atom_ang": 2.1, "binding_energy_eV": {"r²SCAN": 106.35, "HSE06": 106.41, "PBEsol": 106.19}, "shifts": [{"from": "free SiH2Cl2's Si bonded to 2 H and 2 Cl", "eV": {"r²SCAN": -2.5, "HSE06": -2.47, "PBEsol": -2.54}, "initial-state_part_in_r²SCAN_eV": -1.38, "final-state_part_in_r²SCAN_eV": -1.12}], "in_r²SCAN": {"bader_charge_without_and_with_the_hole_e": [2.8, 2.13], "species'_gain_of_bader_electrons_with_the_hole": 0.26, "correction_for_the_hole's_images_already_included_eV": 2.47}}, {"line": "Cl 2p3/2", "atom": "Cl2", "which_is": "Cl in SiH2Cl2, bonded to Si", "atoms_like_it_with_itself": 2, "bond_lengths_ang": {"Si": [2.3]}, "hydrogen_bonds": ["accepted from O, 2.15 Å from the H", "accepted from O, 2.17 Å from the H"], "height_over_the_clean_face's_outermost_heavy_atom_ang": 2.7, "binding_energy_eV": {"r²SCAN": 202.82, "HSE06": 202.76, "PBEsol": 202.88}, "shifts": [{"from": "free SiH2Cl2's Cl bonded to Si", "eV": {"r²SCAN": -3.63, "HSE06": -3.68, "PBEsol": -3.57}, "initial-state_part_in_r²SCAN_eV": -2.29, "final-state_part_in_r²SCAN_eV": -1.34}], "in_r²SCAN": {"bader_charge_without_and_with_the_hole_e": [-0.76, 0.01], "species'_gain_of_bader_electrons_with_the_hole": 0.13, "correction_for_the_hole's_images_already_included_eV": 2.52}}, {"line": "O 1s", "atom": "O3", "which_is": "surface O bonded to H and Al, and to Si of the species", "atoms_like_it_with_itself": 1, "bond_lengths_ang": {"H": [1.0], "Al": [1.98], "species Si": [1.74]}, "hydrogen_bonds": ["donated to O, 1.89 Å from the H", "donated to O, 2.06 Å from the H"], "height_over_the_clean_face's_outermost_heavy_atom_ang": 0.3, "binding_energy_eV": {"r²SCAN": 537.06, "HSE06": 536.99, "PBEsol": 536.98}, "shifts": [{"from": "the substrate's own line", "eV": {"r²SCAN": 2.82, "HSE06": 2.83, "PBEsol": 2.63}, "initial-state_part_in_r²SCAN_eV": 2.42, "final-state_part_in_r²SCAN_eV": 0.4}], "in_r²SCAN": {"bader_charge_without_and_with_the_hole_e": [-1.55, -0.96], "correction_for_the_hole's_images_already_included_eV": 2.3}}], "agreement_of_the_functionals": {"shifts_whose_sign_they_agree_on": 3, "shifts_whose_sign_they_disagree_on": 0, "their_mean_span": "0.12 eV, or 4% of the shifts' mean size"}, "clean_face's_top_atoms'_binding_energies_in_r²SCAN_eV": ["O bonded to H and 2 Al, 0.0 Å deep: 535.89", "O bonded to 4 Al, 2.2 Å deep: 534.48"], "structure": {"about": "In Å, with z along the outward normal. The atoms with lines are numbered, and the rest of the species and the slab's nearest atoms follow.", "cell_ang": [[12.576, 0.0, 0.0], [-6.288, 10.891, 0.0], [0.0, 0.0, 20.0]], "atoms": ["Si1 0.00 0.00 0.00", "Cl2 -2.05 0.85 0.63", "O3 0.06 0.03 -1.74", "H -0.60 -1.32 0.26", "H 0.52 1.34 0.32", "Cl 1.97 -0.82 0.70", "H 0.79 0.67 -1.98", "Al 0.25 -1.50 -2.98", "H -0.56 -2.84 -1.24", "H -1.83 1.90 -1.23", "H -2.64 -0.04 -1.25", "H 2.00 -1.83 -1.25", "H 1.03 2.92 -1.23", "H 2.91 0.26 -1.22", "Al -1.67 0.64 -3.41", "O 2.67 0.53 -2.12", "O -0.90 -2.57 -2.09", "O 1.79 -1.98 -2.18", "O -1.77 2.04 -2.18", "O 1.33 -0.50 -4.20", "O -2.71 -0.34 -2.17", "O 0.88 2.72 -2.15", "O -1.14 -0.96 -4.18", "O -0.39 1.73 -4.23", "Al 2.95 -0.97 -3.31", "Al -0.66 3.21 -2.98", "H -3.03 -2.42 -2.04"]}, "run_times": ["the ground state of a slab in VASP, in PBEsol and then r²SCAN and then HSE06, with its answer to a field (159 atoms): 2,433 s on 16 vCPUs (AMD EPYC).", "a core hole of a slab in VASP, in PBEsol and then r²SCAN and then HSE06, 3 runs (159 atoms): 898 to 1,176 s each on 16 vCPUs (AMD EPYC)."]}